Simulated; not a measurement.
{"formula": "CsBiCuBr6", "space_group": "P1", "property": "relaxed structure and formation energy", "method": {"name": "r²SCAN+U+rVV10 (U = 3 eV on Cu)", "program": "dft", "known_error": "On oxides, oxysalts and halides of mono- and divalent Cu in our tests, each left out of the fit of its elements' energies, it missed measured formation enthalpies by 0.02 eV per atom on average. Its competing phases and elements may have used any of our builds. Put on one zero, their energies agreed within 0.13 meV per atom in nine of ten, but about one magnetic run in fifty ended in another state."}, "notes": ["The values with spin–orbit coupling rest on a further run, with no atom moved and the spins started along c. All the others leave it out. In our tests on four compounds of Pb, formation energies lay 0.12 eV per atom below measured enthalpies on average without the coupling, and 0.03 below with it.", "The hull is built from a list of measured and predicted phases of these elements, in the same method. Most of those were relaxed by a learned potential and then loosely by DFT, which in a few left the potential's cell as it was.", "The energies of the metals with a U, and of O₂, F₂ and Cl₂, each have a shift that is fitted to measured formation enthalpies.", "A label such as Br1 counts that element's sites, in the structure's order.", "Our list of phases has no other structure of this formula, so none was compared.", "In our tests on five chlorides and bromides, the gap in r²SCAN with a U was up to 1.5 eV too narrow.", "r²SCAN+U+rVV10 can choose the wrong magnetic order, or give one to a crystal that really has none.", "Where Cu is beyond divalent, the gap and the moments can be false: r²SCAN with a U gave both to LaCuO₃, whose films are paramagnetic metals (Wang et al., arXiv:2504.07369, 2025)."], "caution": "Some of these results are doubtful; see the notes after them.", "structure": {"cell": {"a": 6.736, "b": 6.687, "c": 7.001, "alpha": 94.72, "beta": 102.29, "gamma": 101.24}, "sites": [["Cs", "1a", 0, 0, 0], ["Bi", "1a", 0.4716, 0.5595, 0.5496], ["Cu", "1a", 0.879, 0.2826, 0.4308], ["Br", "1a", 0.0769, 0.566, 0.2955], ["Br", "1a", 0.2098, 0.1808, 0.5798], ["Br", "1a", 0.4268, 0.7663, 0.883], ["Br", "1a", 0.5645, 0.3222, 0.2053], ["Br", "1a", 0.7118, 0.9174, 0.4356], ["Br", "1a", 0.8301, 0.4479, 0.7614]], "relaxed_in": "r²SCAN+U+rVV10 (U = 3 eV on Cu)", "before_relaxation": {"source": "a calculated one from the Alexandria database", "space_group": "P1", "cell": {"a": 7.037, "b": 7.152, "c": 8.006, "alpha": 93.87, "beta": 96.7, "gamma": 111.85}, "sites": [["Cs", "1a", 0, 0, 0], ["Bi", "1a", 0.3803, 0.6447, 0.5062], ["Cu", "1a", 0.7356, 0.3008, 0.4888], ["Br", "1a", 0.0463, 0.6016, 0.2617], ["Br", "1a", 0.0672, 0.3228, 0.6463], ["Br", "1a", 0.4253, 0.9375, 0.77], ["Br", "1a", 0.4718, 0.3412, 0.2855], ["Br", "1a", 0.6724, 0.9642, 0.3433], ["Br", "1a", 0.6992, 0.5332, 0.7083]]}}, "values": {"formation_energy_eV_per_atom": -0.958, "energy_above_hull_meV_per_atom": 53, "band_gap_eV": 0.67, "gap_is_direct": false, "least_direct_gap_eV": 0.82, "density_g_per_cm3": 4.9, "volume_Å3_per_atom": 33.3, "magnetic_order": "ferromagnetic", "kind_of_order_is_decided_in_this_method": false, "net_moment_μB_per_formula_unit": 1.0, "formation_energy_with_spin_orbit_eV_per_atom": -0.917, "band_gap_with_spin_orbit_eV": 0.6, "dimensions_of_bonding": 3, "is_polar": true, "nearest_neighbours_Å": {"Cu–Br": 2.43, "Bi–Br": 2.72, "Cs–Br": 3.72}, "neighbours": {"Cs": "11 Br at 3.72 to 4.05 Å and 1 Cu at 3.75 Å [1 more Br at 4.37 Å]", "Bi": "6 Br at 2.72 to 3.02 Å [BiBr₆ octahedron, uneven bonds, angles 76 to 99°]", "Cu": "5 Br at 2.43 to 2.60 Å [CuBr₅ square pyramid]", "Br1, Br2, Br5 and Br6": "1 Cu at 2.47 to 2.60 Å, 1 Bi at 2.82 to 2.89 Å (Cu–Br–Bi 89 to 160°) and 2 Cs at 3.72 to 4.05 Å", "Br3": "1 Bi at 2.72 Å and 2 Cs at 3.73 and 3.76 Å", "Br4": "1 Cu at 2.43 Å, 1 Bi at 3.02 Å (Cu–Br–Bi 87°) and 1 Cs at 3.89 Å"}, "shortest_distances_of_other_pairs_Å": {"Bi–Cu": 3.79}, "lowest_mixture_of_other_formulas": [{"formula": "Cs3Bi2Br9", "space_group": "P6_3/mmc", "share_of_atoms": 0.518, "formation_energy_eV_per_atom": -1.427, "structure_is_by_analogy": true}, {"formula": "CuBr2", "space_group": "C2/m", "share_of_atoms": 0.333, "formation_energy_eV_per_atom": -0.451, "structure_is_from": "the Materials Project"}, {"formula": "BiBr3", "space_group": "C2/m", "share_of_atoms": 0.148, "formation_energy_eV_per_atom": -0.814, "structure_is_from": "the Materials Project"}], "energy_above_that_mixture_meV_per_atom": 53}, "notes_on_the_results": {"notes": ["DFT reaches this structure both by itself and after a learned potential has taken the relaxation's first steps. No distortion of lower symmetry was looked for, except any that an order of spins or orbitals brings, so the crystal may be unstable against one.", "Another state ties with parallel spins, which are shown by convention.", "The crystal's relaxation moved far from the starting structure.", "Through its 6 Br, Bi shares edges with 2 Cu, and a corner with 1 Cu. Through its 5 Br, Cu shares edges with 2 Bi, and a corner with 1 Bi. That count leaves out Cs.", "The formation energy is relative to bcc Cs, rhombohedral Bi, Cu's fitted energy and solid Br₂.", "The Cs₃Bi₂Br₉ in the mixture lies 4 meV per atom below a measured form, which is in space group P-3m1 (COD 2106376).", "The magnetic order is undecided, since the lowest states are too close to rank with confidence.", "The gap depends on the order: in r²SCAN+U+rVV10 and on the same k-points, another state, with opposed spins and no net moment, has a gap that is 0.07 eV wider.", "Occupations of the d shells' natural orbitals, out of 1 for each spin, with U = 3 eV on Cu: Cu, majority 1.00 × 4, 0.99 and minority 1.00 × 3, 0.99, 0.58.", "The electrons with a U may settle in several states, and this is the lowest that a search found in this cell.", "The band gap runs from the top of the valence bands at a point near k = (0.17, 0.22, 0.13) in the majority spin to the bottom of the conduction bands at the zone-boundary point k = (0.5, −0.5, 0) in the other. The least direct gap within one spin lies at a point near k = (0.25, 0.38, 0). Here k is in the reciprocal axes of the conventional cell.", "Spin–orbit coupling changes the gap by at most a third, and on average narrows the direct gaps by under a third of the least one, so the bands are taken not to be inverted by it."]}, "run_times": {"relaxation_and_ground_state": ["The learned potential PET-MAD, first guess at the structure, which DFT may not use (9 atoms): 13 s on 4 vCPUs (Intel Xeon).", "r²SCAN+U+rVV10 single point, 27 runs (spin-polarised): from 9 s (18 atoms, 24 k-points, light settings) to 49 s (9 atoms, 144 k-points) on 16 vCPUs, summing to 8.8 min.", "r²SCAN+U+rVV10 single point, 3 runs (9 atoms, light settings): from 18 s to 27 s (both of those: 18 k-points, spin-polarised) on 4 vCPUs (Intel Xeon), summing to 69 s.", "r²SCAN+U+rVV10 search for the lowest filling of the orbitals, 3 runs (9 atoms, spin-polarised, light settings): from 37 s (12 k-points) to 54 s (8 k-points) on 4 vCPUs (Intel Xeon), summing to 2.2 min.", "r²SCAN+U+rVV10 relaxation, 3 runs (9 atoms, spin-polarised): from 12 s (36 k-points, 2 steps) to 42 s (30 k-points, 13 steps) on 16 vCPUs (Intel Xeon), summing to 92 s.", "r²SCAN+U+rVV10 single point with band energies, 4 runs (9 atoms, spin-polarised): from 17 s (48 k-points, bands at 20 k-points) to 54 s (144 k-points, bands at 59 k-points) on 16 vCPUs, summing to 2.1 min.", "r²SCAN+U+rVV10+SOC single point with band energies, 2 runs (9 atoms, 48 k-points): 50 s (bands at 20 k-points) and 63 s (with a search for the band edges over many further k-points) on 16 vCPUs (Intel Xeon).", "Together these used 4.1 vCPU-hours."]}}